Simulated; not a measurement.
{"film": "amorphous InGaZnO₄", "defect": "one added H", "method": "Plane-wave PAW DFT in VASP 6.6.1, with the potentials In_d, Ga_d_GW, Zn, O and H, at 450 eV, in a periodic amorphous cell of about 72 metal atoms, made self-consistent at the one k-point (¼, ¼, ¼). Each run begins with a rough one in PBEsol, which in a charged cell gives a BRMIX warning, as it starts from neutral atoms. Every run is a single point at a structure that r²SCAN relaxed in our DFT code, in a cell that a learned potential had quenched. A defect's structure is a minimum from a search about one site. It needn't be the lowest there, nor its charge the stable one. The cell has one defect for about 100 O, and a uniform background cancels any charge. Its O are matched to the perfect film's by the least movement, which also names any vacant site, and a distance from the defect is from the nearest of that site and its H. r²SCAN and LAK are meta-GGAs, and HSE06 is a screened hybrid. A shift is a core electron's binding energy, as XPS sees it, less its element's mean in the perfect cell. An initial-state shift has no hole, and is that of the depth of r²SCAN's 1s level, for the metals too. A shift with the hole comes from the cost in total energy of taking an electron from one atom's O 1s, In 3d, Ga 2p or Zn 2p shell and out of the cell, while the valence electrons relax, without spin, and the atoms and the other core electrons are held. That cost less the 1s level's depth is set against its mean over eight O, or two atoms of that metal, drawn at random from the perfect cell, and the difference is added to the initial-state shift. A defect's cell is aligned with the perfect one on the levels of the half of the atoms that lie furthest from the defect. The atoms described are any hydroxyl's O, the nearest metal to any H on metal and, where electrons are trapped, the nearby metal or pair of metals whose spheres gain most s electrons in r²SCAN. Beside an H, those must also match the metals that hold the electrons in our DFT code. If that leaves no O or no metal, the most changed one is added, which is that within 4 Å whose 1s level the defect moves most, up or down. In, Ga and Zn count as bonded to O within 2.65, 2.35 and 2.5 Å, and to H within 2.45, 2.2 and 2.25, and H to O within 1.3.", "film's_making": "The film is modelled by 8 cubic, periodic and stoichiometric cells of 168 atoms, with no surface and no hydrogen of their own. A learned potential cooled each from a melt, at 10 K/ps from 1,900 to 700 K, at no pressure. r²SCAN relaxed the cells to zero pressure, though a cube keeps a shear stress of about 1 GPa, and aged them: it put a vacancy (neutral, and +2) or a proton at each O, or a hydride beside each metal atom, relaxed, undid that and relaxed again, and kept any form that was over 0.04 eV lower with no O–O or metal–metal bond. A wider search can still find lower ones. A sputtered or ALD film isn't made so, and its structure may differ.", "known_errors": "An initial-state shift can have the wrong sign beside a defect: in our first 450 or so defects, r²SCAN's hole added 0.4 to 1.0 eV at a hydroxyl, and took 0.3 to 1.0 eV from a metal with trapped electrons, 0.2 ± 0.1 from a hydride's metal and 0.1 ± 0.2 from an O beside a vacancy. Beside a charged defect that was alone, with no free carriers, the shifts would be roughly 0.2 eV higher for each positive charge and lower for each negative one, which can be 100% of them, and that isn't added. The few drawn atoms leave the zero of the shifts with a hole unsure by about 0.04 eV, or 8% of a shift of 0.5 eV. In five defects' cells, a cutoff of 600 eV or four k-points moved r²SCAN's shifts by at most 0.01 eV, or 2% of their mean size. Between gases, such shifts were within about 5% of those of PySCF with all electrons, though each metal had only two or three gases. No larger cell was tried, and no second code has repeated a film.", "lab_check": "Against hydroxyls' measured O 1s shifts in eight crystalline hydroxides and oxyhydroxides, r²SCAN's were 14% (0.16 eV) off on average, mostly too small, which passes our bar of 25%. LAK's and HSE06's were 12% off. In amorphous InGaZnO₄, ZnGa₂O₄ and ZnAl₂O₄, seven separations of O 1s from a metal's line, less the same in that metal's own oxide, were 92% (0.23 eV) off in r²SCAN, which misses that bar, though the sources themselves scatter by 0.1 to 0.3 eV. The shifts of metal–metal bonds in GaSe and InSe had the right sign and were 33% too small, but are too few for a test. No shift at a vacancy or a hydride was checked.", "series": "XPS shifts: added H atoms in amorphous InGaZnO₄", "cell": {"name": "cell 3, site 99", "atoms_with_no_defect": "In24 Ga24 Zn24 O96", "side_Å": 12.92, "film's_density_g/cm³": 5.84}, "charge": "+1", "hydrogen_is": "a hydroxyl", "atoms_within_4_Å_of_the_defect_or_described_below,_by_their_numbers_in_this_cell,_xyz_in_Å": "H 168: 0.00 0.00 0.00; O 99: -0.75 0.61 0.17; O 141: 0.97 -1.57 -0.62; Ga 36: -0.34 -2.25 0.53; Zn 53: -2.05 0.18 -1.33; Zn 57: 1.23 -0.28 -2.15; O 85: -0.13 -1.36 2.12; In 2: 0.36 2.45 0.64; Zn 65: -0.82 0.41 2.58; O 75: -1.04 -0.77 -2.62; O 160: 0.97 1.47 2.36; O 74: 2.03 2.22 -0.58; O 154: 0.48 1.36 -2.92; In 10: 1.75 -0.82 2.74; O 112: -2.09 -2.65 0.09; O 79: 3.21 -0.16 -1.33; O 100: 3.26 -0.66 1.37; O 139: -2.50 2.09 -1.61; In 0: 3.04 -2.05 -0.32; O 76: -1.59 3.17 1.11; In 5: 3.72 1.12 0.24; O 82: -3.72 -0.72 -1.00", "atoms": [{"line": "O 1s of atom 99", "is": "a hydroxyl's O", "neighbours_(and_how_many_O_each_metal_has)": "Zn at 2.03 Å (4 O), In at 2.19 Å (5 O), Zn at 2.42 Å (5 O); H at 0.977 Å", "from_the_defect_Å": 0.98, "in_the_perfect_film": "Zn at 1.93 Å (4 O), Zn at 2.04 Å (5 O), In at 2.12 Å (5 O)", "moved_from_there_Å": 0.29, "initial-state_shift_in_r²SCAN_eV": 0.91, "of_which_the_change_from_the_perfect_film_eV": 1.42, "shift_with_the_hole_eV": {"r²SCAN": 1.42, "LAK": 1.59, "HSE06": 1.45}}, {"line": "Zn 2p of atom 53", "is": "the most changed metal within 4 Å", "neighbours": "O at 1.90, 1.93, 1.98 and 2.03 Å; nearest metal Ga at 2.99 Å", "from_the_defect_Å": 2.45, "in_the_perfect_film": "O at 1.91, 1.93, 1.96 and 2.03 Å; nearest metal Ga at 2.92 Å", "moved_from_there_Å": 0.16, "initial-state_shift_in_r²SCAN_eV": -0.04, "of_which_the_change_from_the_perfect_film_eV": 0.37, "shift_with_the_hole_eV": {"r²SCAN": 0.04, "LAK": 0.06, "HSE06": 0.05}}], "other_atoms_within_4_Å": {"columns": "the atom (and its neighbours), its distance from the defect in Å, its initial-state shift in r²SCAN, and the change in that from the perfect film, in eV", "rows": ["O 141 (InGaZn) 1.94 0.21 0.19", "Ga 36 (4 O) 2.33 0.16 0.15", "Zn 57 (5 O) 2.49 0.15 0.12", "O 85 (InGaZn) 2.52 0.22 0.25", "In 2 (5 O) 2.55 0.32 0.21", "Zn 65 (5 O) 2.74 0.23 0.26", "O 75 (InGaZn2) 2.92 -0.05 0.17", "O 160 (In3Zn) 2.94 -0.05 0.27", "O 74 (In4) 3.06 0.04 0.04", "O 154 (In2Zn2) 3.26 -0.32 -0.04", "In 10 (5 O) 3.36 0.30 0.23", "O 112 (InGa2) 3.37 0.27 0.10", "O 79 (In3Zn) 3.48 -0.25 0.07", "O 100 (In3Zn) 3.60 0.33 0.07", "O 139 (InGaZn2) 3.63 0.40 0.18", "In 0 (5 O) 3.68 0.39 0.12", "O 76 (In2GaZn) 3.71 0.59 0.18", "In 5 (6 O) 3.90 -0.29 0.03", "O 82 (Ga2Zn) 3.92 0.11 0.16"]}, "initial-state_shifts_in_r²SCAN_of_the_cell's_95_O_other_than_a_hydroxyl's": {"mean_change_from_the_perfect_film_of_the_12_within_4_Å_eV": 0.14, "greatest_eV": {"here": 1.0, "at_the_same_sites_in_the_perfect_film": 1.0}, "number_over_+0.8_eV": {"here": 2, "at_the_same_sites_in_the_perfect_film": 2}}, "rough_addition_to_the_shifts_beside_the_defect_if_it_were_alone,_with_no_background_or_free_carriers,_as_a_point_charge_in_the_film's_calculated_static_permittivity_eV": 0.2, "mean_seconds_for_one_hole_on_16_vCPUs,_with_the_last_two_starting_from_r²SCAN's_orbitals": {"the start in PBEsol": 182, "r²SCAN": 352, "LAK": 342, "HSE06": 1956}, "run_times": ["r²SCAN ground state, with core levels and field gradients, in VASP, 2 runs (168 to 169 atoms): 440 to 442 s each on 16 vCPUs (AMD EPYC, Intel Xeon).", "single points with a core hole in r²SCAN, then LAK, then HSE06, in VASP, 2 runs (169 atoms): 2,370 to 3,295 s each on 16 vCPUs (Intel Xeon).", "LAK ground state, with core levels and field gradients, in VASP (169 atoms): 2,858 s on 16 vCPUs (Intel Xeon).", "HSE06 ground state, with core levels and field gradients, in VASP (169 atoms): 3,400 s on 16 vCPUs (Intel Xeon)."]}